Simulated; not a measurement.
{"formula": "Mg2Cd2O3(OH)2", "space_group": "P-3m1", "property": "spin–orbit splittings at the band edges", "method": {"name": "r²SCAN with spin–orbit coupling", "program": "dft", "known_error": "In our tests on 11 semiconductors with no atom heavier than tellurium, r²SCAN's split-off energies were typically 5% under the measured ones (in Carrier and Wei, arXiv:cond-mat/0403409), while its gaps are usually too narrow, and its spin splittings have had only one test against measurement (Sakano et al., arXiv:1205.3005)."}, "notes": ["The bands, and so the gap, were made self-consistent with spin–orbit coupling, with no atom moved.", "The crystal has an inversion, which with time reversal keeps every level twofold, so no band's spins are split.", "The remaining notes are on the crystal's structure and ground state.", "The gap of an oxide of Zn, Cd, In or tetravalent Sn in r²SCAN+rVV10 is often half the real one."], "structure": {"cell": {"a": 3.168, "c": 12.598}, "sites": [["Mg", "2c", 0, 0, 0.3191], ["Cd", "2d", "1/3", "2/3", 0.1125], ["O", "1a", 0, 0, 0], ["O", "2d", "1/3", "2/3", 0.3999], ["O", "2d", "1/3", "2/3", 0.7719], ["H", "2d", "1/3", "2/3", 0.4763]], "relaxed_in": "r²SCAN+rVV10", "starting_structure": "a calculated one, made by putting other elements into a structure from the Materials Project or the Crystallography Open Database and relaxing it with the learned potential PET-OMat"}, "values": {"r²SCAN_gap_without_the_coupling_eV": 1.88, "r²SCAN_gap_with_the_coupling_eV": 1.87, "valence_top_at": "Γ", "conduction_bottom_at": "Γ", "valence_spin_splitting_meV": 0, "valence_spin_splitting_coefficient_α_eV_Å": 0, "conduction_spin_splitting_meV": 0, "conduction_spin_splitting_coefficient_α_eV_Å": 0}, "ground_state": {"method": "r²SCAN+rVV10", "program": "dft", "energy_above_hull_meV_per_atom": 32, "magnetic_order": "none"}, "notes_on_the_results": {"notes": ["Without the coupling, neither edge is a threefold level that lies clear of the other bands, so no split-off energy is given."]}, "run_times": {"this_property": ["r²SCAN single point, 2 runs (11 atoms): 6 s (98 k-points) and 15 s (432 k-points) on 4 vCPUs (Intel Xeon).", "r²SCAN single point with band energies, 2 runs (11 atoms, 98 k-points): 8 s (bands at 4 k-points) and 17 s (bands at 95 k-points) on 4 vCPUs (Intel Xeon).", "r²SCAN+SOC single point with band energies (11 atoms, 98 k-points, with a search for the band edges over many further k-points): 4 s on 16 vCPUs (Intel Xeon).", "Together these used 4.1 vCPU-minutes."]}}